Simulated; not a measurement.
{"material": "amorphous SiO₂/largely crystalline HfO₂ with an oxide layer of Ti", "family": "dipole layers between amorphous silica and largely crystalline hafnia", "design": {"dopant": "Ti", "codopant": null, "share": 50}, "added_cations_1e14_per_cm2": {"Ti": 7.26}, "method": "Learned potentials made this structure. NEP89 quenched the two films, and PET-MAD relaxed them, and then, with every mass set to 25 u, melted the middle of the stack at 5000 K, held it at 3200 K for 4.5 ps, cooled it to 1400 K in 9 ps and then to 100 K, and relaxed it. r²SCAN at 500 eV (PAW, Γ point, dipole correction) then relaxed it for up to 12 steps, towards 0.12 eV/Å. Atoms tagged 0 stayed where the potentials put them, and those tagged 2 moved as one body. The undoped stacks' and crystalline oxides' values were calculated beforehand in the DFT code, with the same PAW files. A threshold shift is the vacuum step of a blank, which is the same stack with a layer of HfO₂, less this stack's.", "check_against_measurements": "This method missed its check: for six elements, differences between mean shifts were 0.32 V off, where 0.25 was allowed and predicting no change gives 0.44. That supports a large change's direction, and not its size. The other quantities are unchecked. Measured with Ti alone, in other stacks: about +0.25 V for 1 nm of its oxide (Maeng et al., Applied Physics Letters 96, 082905, 2010).", "limits": "There is no silicon channel, gate metal or fixed charge, and the layer was put at the interface by hand. The potentials have no explicit long-range electrostatics. PET-MAD's energies favour large dipoles more than r²SCAN's do, so it probably exaggerates differences between layers. The slab's free faces can set its gap. The melt's height is fixed by an assumed volume for each oxide, which the added thickness mostly repeats.", "note": "This is one small glass. Its step scatters from glass to glass by 0.6 to 1.2 V, depending on the layer, so only the mean of many is a prediction. A state's shares are as the DFT code divides it among the atoms, and another division would give other shares.", "zero_of_the_shifts": "The blank only adds HfO₂ to HfO₂, which should shift nothing, yet its vacuum step lies 0.26 ± 0.05 V from that of the stack with no layer, for an unknown cause. So the zero of these shifts is unsure by about that much, and those from the blank were mostly more negative than the measured ones. This layer's mean shift is negative from the blank and positive from the stack with no layer, so the calculation doesn't show which way it moves a threshold.", "threshold_shift_of_all_cells_V": {"mean": -0.029, "standard_error": 0.062, "cells": 127, "mean_from_the_stack_with_no_layer": 0.234}, "r2SCAN": {"vacuum_step_hafnia_less_silica_eV": -1.334, "slab_gap_eV": 3.638, "highest_filled_state_shares": {"O": 0.95, "Si": 0.0, "Hf": 0.04, "Ti": 0.01}, "lowest_empty_state_shares": {"O": 0.2, "Si": 0.0, "Hf": 0.05, "Ti": 0.75}, "threshold_shift_V": -0.292, "largest_force_left_eV_per_angstrom": 0.205, "dopants": {"Ti": {"effective_coordination_number": 4.4, "oxygen_bond_angstrom": 1.871, "share_of_its_oxygens_on_Si": 0.18, "share_of_its_oxygens_on_Hf": 0.73}}, "Si_O_Si_bridges": 45, "oxygens_on_one_Si": 6, "O_O_bonds": 0}, "structure_from_the_learned_potentials": {"cell_angstrom": [10.5, 10.5, 29.0], "elements": "O O O Si O Si Si Si O O O O O O Si O Si Si O O O O O O Si O Si O O Si Si Si O Si O O O Si Si O O O O O O O O Si O O O Si O Si O O O O O O Si O Si O Si O Si O Si O Si O O O O O O O Hf O O O O O O Hf Hf Hf O Hf O Hf O O Hf O O O O O O O O O O Hf O O Hf O O O O Hf O Hf Hf O O O O Hf O Hf O O Hf O O O Hf Hf O O Hf Hf Hf Hf O Hf Hf O O Hf O O O O O O Ti O Ti Ti O O Ti Ti Ti O O O O O Ti Ti O O", "tags": "101000111111111001111000110001010101111100111011101011100000001001110000112112112122122211111222121211211222112211112222212112211111212222212221111111111111111111111111", "positions_angstrom": [[5.442, 7.562, 11.764], [4.009, 0.845, 5.894], [1.515, 1.593, 11.804], [4.506, 9.771, 6.009], [3.148, 3.468, 6.361], [2.521, 4.906, 6.958], [3.285, 4.943, 9.891], [9.401, 2.939, 9.353], [5.923, 1.081, 13.007], [9.91, 6.142, 10.726], [9.292, 2.721, 13.516], [10.342, 9.21, 12.458], [2.058, 5.88, 10.343], [8.267, 7.655, 12.318], [5.618, 2.491, 12.276], [4.399, 2.02, 8.254], [7.486, 9.611, 6.2], [4.769, 1.153, 9.659], [3.502, 0.774, 13.264], [3.444, 0.622, 10.446], [8.071, 10.372, 12.298], [7.993, 0.663, 6.059], [10.472, 0.589, 6.443], [8.596, 8.468, 5.786], [7.122, 0.199, 13.597], [7.248, 6.039, 10.536], [9.773, 7.464, 6.342], [3.448, 8.718, 5.298], [9.188, 4.302, 8.471], [2.722, 0.491, 11.886], [3.411, 1.947, 6.956], [8.496, 6.245, 11.535], [0.634, 7.739, 5.452], [1.436, 2.964, 10.957], [2.069, 1.305, 7.615], [2.348, 9.422, 12.085], [1.181, 6.938, 12.501], [8.861, 9.082, 11.799], [0.857, 5.765, 11.401], [8.73, 3.049, 10.817], [2.666, 6.396, 6.25], [0.243, 10.16, 8.839], [8.943, 8.898, 10.174], [2.886, 3.447, 10.385], [0.86, 4.203, 11.883], [9.349, 5.873, 6.269], [5.714, 10.285, 9.598], [1.131, 8.432, 11.843], [0.956, 8.215, 10.247], [8.902, 1.745, 8.337], [5.465, 2.216, 10.678], [9.834, 4.478, 6.983], [4.708, 5.416, 10.463], [8.477, 3.515, 12.366], [0.482, 2.754, 9.667], [1.863, 9.152, 7.138], [10.144, 7.732, 7.919], [6.03, 9.548, 5.427], [9.42, 3.087, 6.177], [0.948, 4.583, 7.132], [9.185, 1.55, 6.737], [3.348, 5.159, 8.315], [5.744, 6.656, 10.445], [7.209, 9.273, 7.763], [2.166, 7.961, 6.023], [7.798, 0.939, 14.842], [10.276, 8.678, 9.246], [6.899, 3.398, 12.563], [1.078, 0.036, 7.499], [4.611, 9.432, 7.606], [5.838, 8.989, 8.561], [5.655, 7.423, 8.95], [4.908, 4.234, 16.06], [8.52, 2.207, 18.078], [1.578, 4.18, 23.65], [10.284, 3.466, 16.214], [8.806, 9.583, 18.327], [4.017, 0.671, 23.7], [9.695, 4.036, 18.204], [0.748, 9.934, 17.964], [1.614, 2.433, 21.693], [0.499, 2.275, 18.246], [1.577, 0.68, 23.646], [6.83, 7.674, 23.651], [0.45, 0.627, 20.106], [5.455, 4.174, 22.177], [0.207, 4.177, 22.174], [8.123, 5.923, 23.274], [0.442, 4.153, 19.963], [7.06, 2.409, 19.588], [8.238, 5.8, 17.664], [1.754, 5.909, 19.456], [5.72, 5.658, 18.018], [4.02, 4.173, 23.701], [5.455, 0.672, 22.178], [9.268, 0.676, 23.702], [2.393, 3.08, 15.018], [1.616, 9.425, 21.692], [1.705, 7.953, 15.964], [9.271, 4.175, 23.7], [8.222, 4.172, 19.671], [0.465, 7.742, 19.839], [9.586, 2.428, 21.884], [5.668, 4.152, 20.04], [7.686, 3.736, 15.702], [8.121, 9.423, 23.276], [9.591, 9.428, 21.887], [4.338, 2.423, 21.887], [7.22, 9.431, 19.62], [2.989, 4.169, 19.72], [6.865, 5.926, 21.691], [9.589, 5.925, 21.881], [3.177, 5.741, 14.531], [4.365, 4.091, 18.208], [5.718, 7.654, 19.984], [0.372, 9.452, 16.122], [8.12, 2.425, 23.277], [4.34, 9.422, 21.884], [6.866, 9.419, 21.694], [6.83, 4.177, 23.647], [1.579, 7.674, 23.644], [4.522, 0.688, 18.193], [1.616, 5.922, 21.688], [6.682, 5.332, 16.163], [4.045, 8.549, 14.325], [4.34, 5.923, 21.884], [0.204, 0.678, 22.177], [5.758, 0.681, 20.001], [3.035, 0.718, 19.767], [3.024, 2.362, 17.749], [1.886, 9.404, 19.566], [1.92, 2.397, 19.654], [9.271, 7.673, 23.697], [8.286, 0.731, 20.046], [0.207, 7.674, 22.172], [5.458, 7.672, 22.177], [2.871, 5.922, 23.273], [2.87, 2.424, 23.276], [4.02, 7.672, 23.701], [7.021, 5.832, 19.557], [2.871, 9.421, 23.275], [6.863, 2.423, 21.694], [6.827, 0.674, 23.647], [1.335, 2.084, 16.328], [0.206, 5.89, 18.11], [6.584, 9.244, 14.055], [8.199, 7.526, 19.59], [4.596, 0.533, 16.121], [5.849, 9.471, 18.145], [3.027, 7.542, 19.559], [4.559, 8.062, 18.422], [3.357, 9.454, 18.107], [9.508, 7.371, 18.203], [3.791, 4.038, 14.551], [4.506, 7.438, 16.736], [9.558, 7.986, 16.537], [2.968, 6.717, 16.064], [8.867, 2.399, 15.268], [3.653, 10.317, 14.819], [4.434, 3.349, 12.984], [8.696, 5.1, 12.644], [5.64, 2.456, 18.122], [2.815, 5.544, 17.582], [10.114, 0.912, 16.006], [5.572, 7.829, 13.628], [9.602, 0.7, 18.695], [6.28, 6.448, 14.601], [1.96, 0.194, 15.49]]}, "structure_after_r2SCAN": {"cell_angstrom": [10.5, 10.5, 29.0], "elements": "O O O Si O Si Si Si O O O O O O Si O Si Si O O O O O O Si O Si O O Si Si Si O Si O O O Si Si O O O O O O O O Si O O O Si O Si O O O O O O Si O Si O Si O Si O Si O Si O O O O O O O Hf O O O O O O Hf Hf Hf O Hf O Hf O O Hf O O O O O O O O O O Hf O O Hf O O O O Hf O Hf Hf O O O O Hf O Hf O O Hf O O O Hf Hf O O Hf Hf Hf Hf O Hf Hf O O Hf O O O O O O Ti O Ti Ti O O Ti Ti Ti O O O O O Ti Ti O O", "tags": "101000111111111001111000110001010101111100111011101011100000001001110000112112112122122211111222121211211222112211112222212112211111212222212221111111111111111111111111", "positions_angstrom": [[5.419, 7.404, 11.624], [4.009, 0.845, 5.894], [1.567, 1.544, 11.772], [4.506, 9.771, 6.009], [3.148, 3.468, 6.361], [2.521, 4.906, 6.958], [3.366, 4.874, 9.877], [9.356, 2.936, 9.353], [6.028, 1.26, 12.82], [10.035, 6.003, 10.71], [8.852, 2.384, 13.382], [10.317, 9.174, 12.478], [2.274, 5.879, 10.508], [8.374, 7.475, 12.323], [5.574, 2.587, 12.059], [4.399, 2.02, 8.254], [7.486, 9.611, 6.2], [4.803, 1.131, 9.596], [3.629, 0.613, 13.161], [3.488, 0.593, 10.388], [7.88, 10.058, 12.411], [7.993, 0.663, 6.059], [10.472, 0.589, 6.443], [8.596, 8.468, 5.786], [6.807, 0.069, 13.524], [7.371, 5.991, 10.451], [9.773, 7.464, 6.342], [3.448, 8.718, 5.298], [9.188, 4.302, 8.471], [2.765, 0.446, 11.816], [3.411, 1.947, 6.956], [8.606, 6.098, 11.492], [0.634, 7.739, 5.452], [1.459, 2.923, 10.938], [2.069, 1.305, 7.615], [2.334, 9.387, 12.022], [1.158, 6.934, 12.518], [8.833, 8.944, 11.826], [0.975, 5.708, 11.448], [8.577, 2.975, 10.759], [2.666, 6.396, 6.25], [0.243, 10.16, 8.839], [8.933, 8.865, 10.194], [2.863, 3.381, 10.251], [0.985, 4.148, 11.926], [9.349, 5.873, 6.269], [5.746, 10.269, 9.596], [1.105, 8.403, 11.821], [0.926, 8.174, 10.233], [8.902, 1.745, 8.337], [5.549, 2.247, 10.489], [9.834, 4.478, 6.983], [4.874, 5.221, 10.32], [8.288, 3.43, 12.299], [0.416, 2.742, 9.724], [1.863, 9.152, 7.138], [10.144, 7.732, 7.919], [6.03, 9.548, 5.427], [9.42, 3.087, 6.177], [0.948, 4.583, 7.132], [9.185, 1.55, 6.737], [3.348, 5.159, 8.315], [5.835, 6.521, 10.333], [7.209, 9.273, 7.763], [2.166, 7.961, 6.023], [7.438, 0.562, 14.904], [10.256, 8.68, 9.241], [6.698, 3.677, 12.395], [1.078, 0.036, 7.499], [4.611, 9.432, 7.606], [5.838, 8.989, 8.561], [5.655, 7.423, 8.95], [4.656, 3.851, 15.694], [8.304, 1.694, 17.614], [1.328, 3.682, 23.252], [10.12, 3.009, 15.881], [8.574, 9.042, 17.937], [3.767, 0.173, 23.302], [9.535, 3.502, 17.819], [0.523, 9.483, 17.535], [1.364, 1.935, 21.295], [0.27, 1.764, 17.867], [1.327, 0.182, 23.248], [6.58, 7.176, 23.253], [0.197, 0.113, 19.702], [5.205, 3.676, 21.779], [-0.043, 3.679, 21.776], [7.873, 5.425, 22.876], [0.209, 3.64, 19.564], [6.825, 1.946, 19.168], [7.8, 5.722, 17.255], [1.476, 5.454, 19.039], [5.411, 5.186, 17.717], [3.77, 3.675, 23.303], [5.205, 0.174, 21.78], [9.018, 0.178, 23.304], [2.11, 2.635, 14.636], [1.366, 8.927, 21.294], [1.516, 7.501, 15.728], [9.021, 3.677, 23.302], [7.962, 3.738, 19.115], [0.247, 7.268, 19.45], [9.336, 1.93, 21.486], [5.448, 3.646, 19.661], [7.503, 3.465, 15.613], [7.871, 8.925, 22.878], [9.341, 8.93, 21.489], [4.088, 1.925, 21.489], [7.003, 8.946, 19.251], [2.737, 3.693, 19.329], [6.615, 5.427, 21.293], [9.339, 5.427, 21.483], [2.858, 5.308, 14.161], [4.12, 3.604, 17.845], [5.472, 7.161, 19.61], [0.195, 9.008, 15.659], [7.87, 1.927, 22.879], [4.09, 8.924, 21.486], [6.616, 8.921, 21.296], [6.58, 3.679, 23.249], [1.329, 7.176, 23.246], [4.289, 0.177, 17.893], [1.366, 5.424, 21.29], [6.384, 5.054, 15.859], [3.661, 7.942, 14.081], [4.09, 5.425, 21.486], [-0.046, 0.18, 21.779], [5.534, 0.204, 19.626], [2.789, 0.227, 19.409], [2.786, 1.865, 17.373], [1.624, 8.911, 19.163], [1.69, 1.912, 19.272], [9.021, 7.175, 23.299], [8.054, 0.259, 19.602], [-0.043, 7.176, 21.774], [5.208, 7.174, 21.779], [2.621, 5.424, 22.875], [2.62, 1.926, 22.878], [3.77, 7.174, 23.303], [6.775, 5.418, 19.189], [2.621, 8.923, 22.877], [6.613, 1.925, 21.296], [6.577, 0.176, 23.249], [1.164, 1.564, 15.944], [-0.155, 5.416, 17.75], [5.766, 9.335, 13.796], [7.997, 7.086, 19.343], [4.391, 0.046, 15.863], [5.617, 8.963, 17.801], [2.782, 7.045, 19.185], [4.32, 7.548, 18.069], [3.129, 8.948, 17.745], [9.177, 6.973, 17.76], [3.499, 3.642, 14.245], [4.385, 6.943, 16.365], [9.374, 7.577, 16.083], [2.787, 6.305, 15.687], [8.571, 2.017, 15.168], [3.593, 9.847, 14.491], [4.208, 3.218, 12.626], [8.788, 4.938, 12.597], [5.39, 1.967, 17.746], [2.555, 5.112, 17.204], [9.916, 0.45, 15.624], [5.31, 7.582, 13.446], [9.384, 0.184, 18.255], [6.179, 6.25, 14.306], [1.822, -0.271, 15.068]]}, "run_times": ["melt and quench of 2 cells with the learned potential PET-MAD, 64 runs (168 atoms): 2,288 to 5,323 s each on 4 vCPUs (AMD EPYC, Intel Xeon).", "r²SCAN relaxation, 128 runs (168 atoms): 71 to 881 s each on 16 vCPUs (AMD EPYC, Intel Xeon).", "HSE06 single point, 4 runs (168 atoms): 429 to 846 s each on 16 vCPUs (AMD EPYC, Intel Xeon)."]}